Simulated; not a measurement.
{"formula": "Ta6Zn7", "space_group": "R-3m", "property": "thermal expansion", "method": {"name": "the quasi-harmonic approximation to first order (Grüneisen's relation), by finite displacements in r²SCAN", "program": "The DFT code for the forces and stresses, with our own scripts for the phonons and their sums", "known_error": "In our test of r²SCAN on 24 metals, mostly elements, the mean coefficient near 300 K was typically 10% from the measured one, and nine in ten were within 27%, while along an axis r²SCAN and PBEsol differed by up to 7 × 10⁻⁶/K in seven metals, and by 17 in a layered one."}, "notes": ["The phonons are frozen waves at one special wavevector, in a supercell of 26 atoms, with the crystal pulled and pushed by up to 0.8%.", "The modes and the stiffness are kept as at 0 K, so above 300 K a real crystal's coefficient usually rises further than these do.", "The full quasi-harmonic approximation, which lets the crystal soften as it swells and here, as a simplification, takes each frequency as a straight line in the strain, is no surer than the first order.", "In our test, a finer set of wavevectors typically moved the Grüneisen parameter of a group of modes by under 0.1, but by up to 0.4, and its mean frequency by up to 6%.", "The listed modes are at the volume of 0 K, and their Grüneisen parameters are for pressure from all sides. A single mode's is less sure than a group's, above all at a low frequency.", "In a metal the axes are much less sure than their mean.", "Left out are defects, melting and other changes of phase, and any anharmonicity beyond the modes' shift with strain.", "A mean coefficient is over the directions, and at one temperature unless a range is named. The bulk moduli are Reuss's bound. Those at 0 and 300 K are the static lattice's at those temperatures' volumes, so they have only the softening that comes from swelling. The modes are grouped by frequency, and their Grüneisen parameters are weighted by heat capacity. Those, the thermal pressures and any compliances are at the volume of 0 K with zero-point motion, and the mean coefficient is the thermal pressure over three times the modulus there.", "Wavevectors q are in the reciprocal axes of the conventional cell.", "The values leave out spin–orbit coupling."], "structure": {"cell": {"a": 5.016, "c": 27.309}, "sites": [["Ta", "6c", 0, 0, 0.1648], ["Ta", "6c", 0, 0, 0.3506], ["Ta", "6c", 0, 0, 0.4544], ["Zn", "3a", 0, 0, 0], ["Zn", "18h", 0.1641, 0.8359, 0.7419]], "relaxed_in": "r²SCAN", "starting_structure": "a calculated one from the Materials Project"}, "values": {"mean_linear_expansion_at_300_K_1e-6_per_K": 8.8, "expansion_by_axis_at_300_K_1e-6_per_K": {"a": 7.7, "b": 7.7, "c": 10.8}, "thermal_pressure_by_axis_at_300_K_MPa_per_K": {"a": 4.4, "b": 4.4, "c": 5.1}, "compliances_at_0_K_per_TPa": {"S11 + S12": 2.64, "S13": -0.76, "S33": 3.41}, "mean_linear_expansion_by_temperature_1e-6_per_K": {"100 K": 6.0, "200 K": 8.2, "300 K": 8.8, "400 K": 9.0, "500 K": 9.1, "700 K": 9.2, "1000 K": 9.3, "1300 K": 9.4}, "mean_linear_expansion_from_300_to_1000_K_1e-6_per_K": 9.1, "fully_quasi_harmonic_expansion_at_300_K_1e-6_per_K": 9.1, "mean_gruneisen_parameter_at_300_K": 1.78, "mean_frequency_by_third_of_the_modes_cm-1": {"lowest": 108, "middle": 152, "highest": 218}, "gruneisen_parameter_by_third_of_the_modes": {"lowest": 1.8, "middle": 1.8, "highest": 1.8}, "part_of_mean_expansion_by_third_of_the_modes_1e-6_per_K": {"lowest": 2.9, "middle": 3.0, "highest": 2.8}, "thermal_pressure_at_300_K_MPa_per_K": 4.6, "zero_point_swelling_percent_of_volume": 0.32, "volume_at_300_K_Å3_per_atom": 15.39, "density_at_300_K_g_per_cm3": 12.81, "static_bulk_modulus_GPa": 178, "bulk_modulus_at_0_K_GPa": 176, "bulk_modulus_at_300_K_GPa": 173, "heat_capacity_at_constant_pressure_at_300_K_J_per_K_mol_atoms": 24.3, "specific_heat_at_300_K_J_per_g_K": 0.205, "electrons_part_of_heat_capacity_J_per_K_mol_atoms": 0.3, "calculated_wavevectors": [{"at": "q = (0, 1/2, 1)", "modes_as_cm-1_and_gruneisen_parameter": [[90, 1.5], [90, 1.9], [94, 1.5], [96, 1.7], [99, 1.8], [107, 1.6], [111, 1.8], [113, 1.7], [114, 1.7], [118, 1.5], [120, 2.5], [125, 1.6], [125, 2.1], [131, 1.9], [136, 1.7], [138, 1.4], [139, 2.0], [139, 1.4], [139, 1.7], [141, 1.9], [147, 2.1], [159, 1.7], [164, 1.9], [174, 2.04], [183, 1.99], [189, 1.81], [190, 1.95], [190, 2.12], [192, 1.71], [200, 1.97], [202, 1.93], [204, 1.74], [208, 1.8], [215, 1.76], [217, 1.63], [229, 1.64], [245, 1.78], [267, 1.67], [278, 1.75]]}]}, "ground_state": {"method": "r²SCAN", "program": "dft", "energy_above_hull_meV_per_atom": 0, "magnetic_order": "none"}, "notes_on_the_results": {"notes": ["The wavevectors were chosen by the learned potentials PET-OMAD and PET-MAD, which give 9.7 and 9.8 × 10⁻⁶/K for the mean coefficient at 300 K, on structures that the potentials relaxed and DFT didn't. In our tests such a set typically missed a denser one's mean coefficient by 1%, and one time in ten by 4%, and an axis by three times as much.", "No mode at these wavevectors has a negative Grüneisen parameter.", "In DFT the crystal has no imaginary mode at the wavevectors that were calculated for these numbers, near the volume that zero-point motion gives it. The electrons are smeared by 0.25 eV, which can hide an instability that comes from states near the Fermi level. The crystal is stable throughout the zone in the learned potentials PET-OMAD, PET-MAD and PET-OMat, on structures that the potentials relaxed and DFT didn't.", "A separate calculation of its harmonic spectrum, by frozen waves, found no imaginary mode at its own wavevectors."]}, "run_times": {"this_property": ["The learned potential PET-OMAD, relaxation, and quasi-harmonic phonons in supercells (13-atom unit cell): 2.1 min on 4 vCPUs (AMD EPYC).", "The learned potential PET-MAD, relaxation, and quasi-harmonic phonons in supercells (13-atom unit cell): 2.6 min on 4 vCPUs (AMD EPYC).", "The learned potential PET-OMat, relaxation, and quasi-harmonic phonons in supercells (13-atom unit cell): 2.1 min on 4 vCPUs (AMD EPYC).", "r²SCAN single point, 20 runs (13 atoms, 242 k-points): 17 to 24 s each on 4 vCPUs (AMD EPYC), summing to 7.1 min.", "r²SCAN single point, 52 runs (26 atoms, 72 k-points): 19 to 85 s each on 16 vCPUs (AMD EPYC), summing to 28 min.", "Together these used 8.4 vCPU-hours."]}}